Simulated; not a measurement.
{"formula": "Hf2V3Ru", "space_group": "P6_3/mmc", "property": "Bader charges", "method": {"name": "r²SCAN, with Bader's analysis of the density", "program": "our DFT code", "known_error": "In our tests on over 100 crystals, our DFT code's and VASP's mean charges of an element differed by 0.01 e in the median, and by about 0.3 e at most, in perchlorates, where our DFT code's match a calculation with all the electrons."}, "notes": ["A Bader charge is not an oxidation state: in a salt it's usually smaller, and in an alloy it also counts how the atoms share the space.", "Our own script averages the atoms' charges, and gives any maximum of the density on a bond between two like atoms of a non-metal or metalloid to those atoms.", "Electrons between the atoms, as in an electride, count as an atom's unless the density has a maximum there.", "The values leave out spin–orbit coupling."], "structure": {"cell": {"a": 5.224, "c": 8.179}, "sites": [["Hf", "4f", "1/3", "2/3", 0.0605], ["V", "6h", 0.8302, 0.6604, 0.25], ["Ru", "2a", 0, 0, 0]], "relaxed_in": "r²SCAN", "starting_structure": "a calculated one from the Materials Project"}, "values": {"mean_charges_e": {"Hf": 1.18, "V": -0.04, "Ru": -2.25}, "mean_basin_volumes_Å3": {"Hf": 15.3, "V": 14.3, "Ru": 23.2}}, "ground_state": {"method": "r²SCAN", "program": "our DFT code", "energy_above_hull_meV_per_atom": 9, "magnetic_order": "none"}, "notes_on_the_results": {"notes": ["The remaining notes are on the crystal's structure and ground state.", "The crystal lies 9 meV per atom above another structure of this formula, one from Alexandria in space group R-3m."]}, "run_times": {"this_property": ["Our DFT code, r²SCAN single point with Bader charges (12 atoms, 600 k-points): 59 s on 4 vCPUs (Intel Xeon)."]}}